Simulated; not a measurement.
{"formula": "CoNi2Ir", "space_group": "Pmm2", "property": "orbital make-up of the electronic states", "method": {"name": "r²SCAN, with Löwdin's projections of the states", "program": "our DFT code", "known_error": "In our tests on 61 crystals, our DFT code and VASP agreed within 0.05 eV on a centre and 1 point on a share nine times in ten, but another choice of orbitals often changes a share by 10 to 60% of itself, and typically moves a centre by 0.1 eV, or by 0.3 for an early metal's d and 0.7 for a metal's p."}, "notes": ["Our DFT code projects the states on free atoms' orbitals, made orthogonal by Löwdin's method, and our own script averages over energy, so counts and shares are approximate.", "A shell's centre is the mean energy of the middle 80% of its filled states, over all its element's atoms, and its marks are the means around their 10% and 90% points. Its count includes its share of the bonds, so a formally empty shell has one too.", "Energies are from the Fermi level, and states are counted down to −12 eV. A shell may have gaps between its marks, so its centre is a mean and needn't be a level. Weight in a distant band can pull a mark far out, and the centre too.", "Densities of states are of both spins, and are converged to about 5%, except beside narrow peaks and in dips. Those at the Fermi level are averaged over about 0.1 eV, so beside a steep edge they take in its tail.", "The rest of the states lies in shells that aren't named, such as most elements' outer s, or in no orbital, as between the atoms. Most metals' empty p shells aren't projected on, so their neighbours' counts and shares take in part of that weight.", "These states are calculated without spin–orbit coupling, which would split Ir 5d.", "The remaining notes are on the crystal's structure and ground state.", "r²SCAN puts the magnetic metals Cr, Fe and Co too low in energy beside many of their compounds, so one that has been made can seem unstable, most of all where that element is among its competing phases.", "The magnetic orders were compared without spin–orbit coupling, which is strong on Ir, and can change which is lowest.", "r²SCAN can give a metal moments that are too large, or that the real one lacks, and can choose the wrong order."], "values": {"filled_shells": {"Co 3d": {"electrons_per_atom": 7.7, "centre_eV": -3.09, "lower_mark_eV": -5.1, "upper_mark_eV": -1.0}, "Ni 3d": {"electrons_per_atom": 8.8, "centre_eV": -2.45, "lower_mark_eV": -4.7, "upper_mark_eV": -0.9}, "Ir 5d": {"electrons_per_atom": 8.0, "centre_eV": -3.84, "lower_mark_eV": -6.2, "upper_mark_eV": -0.9}}, "states_at_the_fermi_level_per_eV_per_atom": 1.06, "mean_states_per_eV_per_atom_in_ranges_from_the_fermi_level": {"−1.5 to 0 eV": 1.25, "−0.3 to 0 eV": 0.8, "0 to 0.3 eV": 1.08, "0 to 1.5 eV": 0.94}, "shares_at_the_fermi_level_percent": {"Ni 3d": 47, "Co 3d": 25, "Ir 5d": 20, "the rest": 7}, "states_at_the_fermi_level_per_eV_per_atom_of_its_element": {"Co 3d": 1.08, "Ni 3d": 1.0, "Ir 5d": 0.85}}, "structure": {"cell": {"a": 2.586, "b": 4.123, "c": 4.417}, "sites": [["Co", "1a", 0, 0, 0], ["Ni", "1c", 0.5, 0, 0.486], ["Ni", "1d", 0.5, 0.5, 0.1698], ["Ir", "1b", 0, 0.5, 0.6684]], "relaxed_in": "r²SCAN", "starting_structure": "a calculated one from the Alexandria database"}, "ground_state": {"method": "r²SCAN", "program": "our DFT code", "energy_above_hull_meV_per_atom": 40, "magnetic_order": "ferromagnetic"}, "notes_on_the_results": {"notes": ["Within 1.5 eV of the Fermi level the density of states, per eV and atom and averaged over about 0.1 eV, is highest (2.15) at the lower end of that range. Within 1.5 eV of the Fermi level it is lowest (0.31) at the upper end of that range."]}, "run_times": {"this_property": ["Our DFT code, r²SCAN single point with density of states (4 atoms, 1,008 k-points, 6,000-point k-mesh for the density of states, spin-polarised): 47 s on 16 vCPUs (Intel Xeon)."]}}